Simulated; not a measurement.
{"formula": "Li5RhO5", "space_group": "C2/m", "property": "relaxed structure and formation energy", "method": {"name": "r²SCAN", "program": "dft", "known_error": "On oxides and halides in our tests, it missed measured formation enthalpies by 0.07 eV per atom and volumes by 1% on average. Its competing phases and elements may have used any of our builds. Put on one zero, their energies agreed within 0.13 meV per atom in nine of ten, but about one magnetic run in fifty ended in another state."}, "notes": ["A learned potential took the relaxation's first steps, and DFT finished it. No distortion of lower symmetry was looked for, except any that an order of spins or orbitals brings, so the crystal may be unstable against one.", "The hull is built from a list of measured and predicted phases of these elements, in the same method. Most of those were relaxed by a learned potential and then loosely by DFT, which in a few left the potential's cell as it was.", "In our tests the cohesive energies of 22 transition metals missed by 0.4 eV per atom on average, and a compound carries its elements' errors in proportion.", "The states at the Fermi level are averaged over about 0.1 eV.", "A label such as Li1 counts that element's sites, in the structure's order.", "The formation energy is relative to bcc Li, fcc Rh and O₂ molecules.", "Our list of phases has no other structure of this formula, so none was compared.", "Without a U, r²SCAN can turn an insulating oxide or halide with moments into a metal.", "The calculation leaves out spin–orbit coupling, which is strong on Rh, and can change or remove the moments, and with them the order and any gap.", "r²SCAN can give a metal moments that are too large, or that the real one lacks, and can choose the wrong order."], "values": {"formation_energy_eV_per_atom": -1.678, "energy_above_hull_meV_per_atom": 36, "cohesive_energy_eV_per_atom": 4.18, "band_gap_eV": 0.0, "states_at_fermi_level_per_eV_per_atom": 0.14, "unenhanced_sommerfeld_coefficient_mJ_per_K2_per_mol_of_atoms": 0.34, "density_g_per_cm3": 3.59, "volume_Å3_per_atom": 9.16, "magnetic_order": "antiferromagnetic", "kind_of_order_is_decided_in_this_method": true, "net_moment_μB_per_formula_unit": 0.0, "dimensions_of_bonding": 3, "is_polar": false, "nearest_neighbours_Å": {"Li–O": 1.93, "Rh–O": 1.94}, "neighbours": {"Li1": "4 O (2 at 1.94 and 2 at 2.06 Å) [LiO₄ square, angles 86 to 94°]", "Li2": "5 O (4 at 1.93 to 1.99 and 1 at 2.28 Å) [LiO₅ square pyramid]", "Li3": "5 O at 1.97 to 2.21 Å [LiO₅ square pyramid]", "Rh": "6 O (2 at 1.94, 2 at 1.96 and 2 at 1.97 Å) [RhO₆ octahedron]", "O1": "2 Rh at 1.94 Å (180° apart) and 4 Li (2 at 2.21 and 2 at 2.28 Å)", "O2": "5 Li at 1.93 to 1.98 Å and 1 Rh at 1.97 Å", "O3": "1 Rh at 1.96 Å and 5 Li (1 at 1.98, 2 at 1.99 and 2 at 2.06 Å)"}, "shortest_distances_of_other_pairs_Å": {"Li–Li": 2.53, "Li–Rh": 2.81, "Rh–Rh": 3.88}, "lowest_mixture_of_other_formulas": [{"formula": "Li3RhO4", "space_group": "C2/m", "share_of_atoms": 0.727, "formation_energy_eV_per_atom": -1.613, "structure_is_from": "OQMD"}, {"formula": "Li2O", "space_group": "Fm-3m", "share_of_atoms": 0.273, "formation_energy_eV_per_atom": -1.982, "structure_is_from": "the Materials Project"}], "energy_above_that_mixture_meV_per_atom": 36}, "structure": {"cell": {"a": 9.56, "b": 3.879, "c": 5.731, "beta": 108.55}, "sites": [["Li", "2a", 0, 0, 0], ["Li", "4i", 0.294, 0, 0.1608], ["Li", "4i", 0.3094, 0, 0.6383], ["Rh", "2c", 0, 0, 0.5], ["O", "2d", 0, 0.5, 0.5], ["O", "4i", 0.1466, 0, 0.325], ["O", "4i", 0.1551, 0, 0.8195]], "relaxed_in": "r²SCAN", "before_relaxation": {"source": "a calculated one from the Alexandria database", "space_group": "C2/m", "cell": {"a": 9.736, "b": 3.94, "c": 5.835, "beta": 108.65}, "sites": [["Li", "2a", 0, 0, 0], ["Li", "4i", 0.2947, 0, 0.1617], ["Li", "4i", 0.3092, 0, 0.6377], ["Rh", "2c", 0, 0, 0.5], ["O", "2d", 0, 0.5, 0.5], ["O", "4i", 0.1464, 0, 0.324], ["O", "4i", 0.1556, 0, 0.8202]]}}, "notes_on_the_results": {"notes": ["Through its 4 O, Li1 shares edges with 2 Li and 2 Rh, and corners with 12 Li (Li–O–Li 100 to 180°). Through its 5 O, Li2 shares edges with 6 Li and 2 Rh, and corners with 7 Li (Li–O–Li 98 to 180°) and 2 Rh. Through its 5 O, Li3 shares edges with 5 Li and 3 Rh, and corners with 9 Li (Li–O–Li 98 to 180°). Through its 6 O, Rh shares edges with 12 Li, and corners with 4 Li and 2 Rh (Rh–O–Rh 180°).", "The relaxed crystal is itself among the listed phases, one from Alexandria."]}, "run_times": {"relaxation_and_ground_state": ["The learned potential PET-MAD, first guess at the structure, which DFT may not use (11 atoms): 19 s on 4 vCPUs (Intel Xeon).", "r²SCAN single point, 2 runs (11 atoms): 9 s (100 k-points, spin-polarised) and 13 s (288 k-points, light settings) on 4 vCPUs (Intel Xeon).", "r²SCAN single point, 10 runs (spin-polarised): from 5 s (11 atoms, 288 k-points, light settings) to 40 s (44 atoms, 120 k-points) on 16 vCPUs (Intel Xeon), summing to 2.5 min.", "r²SCAN relaxation, 3 runs (spin-polarised): from 18 s (11 atoms, 392 k-points, 7 steps) to 59 s (44 atoms, 48 k-points, 6 steps) on 16 vCPUs (Intel Xeon), summing to 2.1 min.", "r²SCAN single point with band energies (22 atoms, 480 k-points, bands at 315 k-points, spin-polarised): 27 s on 16 vCPUs (Intel Xeon).", "Together these used 84 vCPU-minutes."]}}